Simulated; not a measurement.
{"formula": "BaMg(CO3)2", "space_group": "R-3", "property": "point defect", "of": {"defect": "Ba vacancy"}, "method": {"name": "HSE06 supercell at one k-point, with the atoms held where r²SCAN left them after a search in PBEsol, and corrected for its size", "program": "VASP 6.6.1, with our DFT code for the band gap and the permittivities, and pydefect 0.10.1 for the correction", "known_error": "This sort of defect wasn't checked systematically, but donors' levels deeper than 0.1 eV were 0.3 eV from measured ones on average, and anion vacancies' 0.5 eV; it binds localised holes less deeply than our study in r²SCAN, by up to 2 eV in the widest gaps."}, "notes": ["Charges from +2 to −2 were calculated, in a supercell of 60 atoms whose images lie 9.5 Å apart. There, at one mean-value k-point, away from Γ, VASP relaxed 19 defect structures with PBEsol, and then, with r²SCAN, the best at each charge that the defect held. A relaxation stops, often at its first step in the second functional, once it is predicted to gain under 4 meV more in the first or 8 meV in the second, and that gain is counted. One that runs out of steps may have up to 50 meV left. The size correction (after Kumagai and Oba) uses a static permittivity of 9.2 to 12.8 by axis.", "Only the nearest neighbours are listed, so longer bonds may be left out.", "The remaining notes are on the crystal's structure and ground state.", "The gap in r²SCAN is typically 20 to 30% too narrow, by our tests."], "caution": "Some of these results are doubtful; see the notes after them.", "structure": {"cell": {"a": 5.031, "c": 16.669}, "sites": [["Ba", "3a", 0, 0, 0], ["Mg", "3b", 0, 0, 0.5], ["C", "6c", 0, 0, 0.2395], ["O", "18f", 0.0408, 0.4908, 0.9083]], "relaxed_in": "r²SCAN", "starting_structure": "a calculated one from the Alexandria database"}, "values": {"host_band_gap_eV": 6.25, "stable_charges": [0, -1, -2], "further_charges_may_be_stable": true, "transition_levels": [{"charges": "0/-1", "above_valence_band_eV": 0.49, "below_conduction_band_eV": 5.76}, {"charges": "-1/-2", "above_valence_band_eV": 0.83, "below_conduction_band_eV": 5.43}]}, "ground_state": {"method": "r²SCAN", "program": "our DFT code", "energy_above_hull_meV_per_atom": 2, "magnetic_order": "none"}, "notes_on_the_results": {"notes": ["VASP then ran HSE06 on two of the defect's structures and on the perfect cell, with the atoms held. Those are the states that were stable in r²SCAN or might become so. The valence-band top is the perfect cell's highest level, moved by r²SCAN's step from its k-point to the true top, and the gap of 6.3 eV is HSE06's by our DFT code.", "A hybrid can put a charge's structures and spins in another order than r²SCAN does, and tends to favour bonds between anions. So any other one that r²SCAN had relaxed was to be repeated too, if by r²SCAN's differences of energy it would come within 0.2 eV of being stable in HSE06, within 0.5 eV at a charge that HSE06 hadn't yet run, or within 0.8 eV where it has more such bonds than r²SCAN's choice. That added one run, at a charge of 0. By that, the charge of 0 comes out stable too.", "As the Fermi level rises through the gap, the defect's charge goes from 0 to −1, then −2. (0/−1) lies 0.49 eV above the valence-band top and 5.76 eV below the conduction-band bottom. (−1/−2) lies 0.83 eV above the valence-band top and 5.43 eV below the conduction-band bottom. No positive state was found to be stable in the gap.", "Counting from the valence-band top, the study from r²SCAN's energies, in the same gap, has (0/−1) not settled; (−1/−2) at 1.96 eV. That study's energy at a charge of −1 isn't plain r²SCAN's, whose self-interaction tends to spread a carrier. The trapped hole's energy is taken from its orbital, as calculated in the same structure without that carrier.", "At a charge of −2, its 12 nearest O (at first 2.82 to 3.08 Å away) move by 0.1 to 0.3 Å outwards, and its 6 nearest C (at first 3.30 Å away) move about 0.05 Å outwards. At a charge of −1, with one unpaired electron and 79% of the atoms' spin on two O, its 12 nearest O (at first 2.82 to 3.08 Å away) move by up to 0.4 Å outwards, and its 6 nearest C (at first 3.30 Å away) move about 0.05 Å outwards. At a charge of 0, one O atom nearby moves 1.5 Å towards the site, and then has 1 C at 1.40 Å and 1 O at 1.48 Å, while one other O atom moves 0.9 Å.", "At a charge of 0, HSE06 leaves a force of 1.1 eV/Å, net of any in the perfect cell, on an atom, so that state might gain up to some tenths of an eV by relaxing. At a charge of −1 a carrier has a wide orbital, which in so small a cell gains up to 0.18 eV too much by exchange with itself, so it may be bound that much less. With self-interaction taken out, the study in r²SCAN traps a hole 1.96 eV from the valence-band top, at a charge of −1. Methods can differ by half an eV or more on such a carrier, even on one structure.", "At a charge of 0 at least one starting structure didn't settle, or rearranged the whole cell, and is left out. At a charge of 0 or above, the vacancy's holes can bond the anions around it in many ways. So further starting structures brought those anions together, or moved one towards the empty site. The most promising new structures, if any, were also relaxed in r²SCAN, and count where it finds them clearly lower. A still lower one isn't ruled out.", "The study in r²SCAN has these doubts, which the hybrid hasn't tested. With the Fermi level at the conduction-band bottom, Mg on Ba's site and a distant vacancy of Mg together cost 1.9 eV less, so there this vacancy may turn into such a pair.", "HSE06 often makes so wide a gap too narrow, by a few tenths of an eV or, in the widest, by over 2 eV, so levels may lie further from one edge or both than is given, and one just inside the true gap may be missed.", "Another form of this crystal is 1 meV per atom lower, so this one may be unstable to a distortion that this supercell can't hold."]}, "run_times": {"this_property": ["Our DFT code, r²SCAN single point, 2 runs (10 atoms): 4 s (81 k-points) and 7 s (320 k-points) on 4 vCPUs (Intel Xeon).", "Our DFT code, HSE06 single point (10 atoms, 50 k-points): 8 s on 16 vCPUs (AMD EPYC).", "Our DFT code, r²SCAN single point with band energies (10 atoms, 196 k-points, bands at 4 k-points): 7 s on 4 vCPUs (Intel Xeon).", "Our DFT code, r²SCAN DFPT Γ-point phonons, permittivity and Born charges with their ground state (10 atoms, 81 k-points, further k-points of its own for the field's response): 10 s on 16 vCPUs (AMD EPYC).", "pydefect, finite-size charge corrections, 24 runs: 1 to 4 s each on 4 vCPUs (AMD EPYC), summing to 60 s.", "Its runs, timed or not, include those on the perfect crystal, and the semilocal search for the defect's structures."]}}